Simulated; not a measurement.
{"formula": "Mg3RhAu2", "space_group": "P4/mmm", "property": "optical response and colour of a metal", "method": {"name": "r²SCAN", "program": "dft", "known_error": "In our tests on 21 metals, its reflectance near 633 nm missed the measured one by 4 percentage points in the median, but by 19 to 28 in copper, TiN and AuAl₂, and in an earlier test by 38 in VN."}, "notes": ["The spectrum is that of independent particles, without local fields or spin–orbit coupling. The free electrons' damping isn't calculated, but taken as 0.1 eV. The transitions between bands are smeared by 0.1 eV, and their lifetimes, which would smooth peaks and dips, are left out.", "A reflectance is a flat surface's at normal incidence, and the colour is that of its mirror reflection in daylight. They and ε are means over polarisations. The film is free-standing and has that mean ε, and the sunlight is AM1.5G. The sphere is far smaller than the wavelength, and a value for a range is a mean over photon energy.", "r²SCAN puts the filled d bands of Au too high, so any transitions from them begin too low, in a true metal by some tenths of an eV.", "The lowest plasmon is taken as the first energy at which ε₁ rises through zero with an ε₂ under 2, or under 5 if that zero is sharp. The strongest peak of energy loss can lie far higher."], "structure": {"cell": {"a": 3.2, "c": 9.674}, "sites": [["Mg", "1a", 0, 0, 0], ["Mg", "2g", 0, 0, 0.3487], ["Rh", "1d", 0.5, 0.5, 0.5], ["Au", "2h", 0.5, 0.5, 0.1753]], "relaxed_in": "r²SCAN", "starting_structure": "a calculated one from the Alexandria database"}, "values": {"unscreened_plasma_energy_of_free_electrons_eV": 6.59, "least_unscreened_plasma_energy_over_polarisations_eV": 6.25, "polarisation_of_plasmon_and_onset": "along c", "lowest_plasmon_eV": 7.31, "interband_onset_eV": null, "reflectance_percent": {"450 nm": 65, "550 nm": 72, "633 nm": 79, "650 nm": 80}, "permittivity_at_633_nm": {"ε1": -18, "ε2": 13}, "interband_ε2": {"0.5 eV": 82, "0.75 eV": 74, "1 eV": 40, "1.25 eV": 26, "1.5 eV": 23, "2 eV": 11, "3 eV": 7.8, "5 eV": 2.9}, "plasmonic_quality_−ε1/ε2_at_633_nm": 1.5, "colour_CIELAB": {"L*": 88, "a*": 3, "b*": 6, "C*": 7}, "sunlight_absorbed_by_an_opaque_piece_percent": 23, "daylight_through_a_10_nm_film_percent": 31, "width_of_hyperbolic_range_eV": 0.0, "absorption_of_a_small_sphere_in_water_um2_per_um3": {"400 to 700 nm": 18, "700 to 1350 nm": 2.6}, "mean_interband_ε2_from_800_to_2500_nm": 47}, "ground_state": {"method": "r²SCAN", "program": "dft", "energy_above_hull_meV_per_atom": 15, "magnetic_order": "none"}, "notes_on_the_results": {"notes": ["The free electrons' plasma energy is 6.59 eV (6.3 across c and 7.2 along c). The plasmon is given for light polarised along c, where the crystal conducts best. That polarisation's ε₁ first rises through zero at 5.37 eV, but with an ε₂ of 2.8 that is too damped to count as a plasmon. With such a loss a zero counts only if its width is under a fifth of its energy, and this one's width is 2.22 eV. The lowest zero that is sharp, or has little loss, is the plasmon at 7.31 eV. By axis, the lowest plasmons are: none under 8 eV (a zero at 5.79 eV is too damped) across c and 7.31 eV (a zero at 5.37 eV is too damped) along c.", "Up to 8 eV, the mean ε₂ of the transitions between bands has a local peak of 3.3 at 6.4 eV. For light polarised along c, the ε₂ of the transitions between bands is already over 1 at 0.3 eV, the lowest energy that is looked at, so no onset is given. A clear window, in which it stays under 1 just above the plasmon, is looked for only where the plasmon lies under 5 eV.", "At 633 nm, depending on the polarisation, it reflects 77% across c and 84% along c, a contrast of 7 points.", "Between 0.5 and 5 eV, a small sphere of it in water absorbs with its most prominent peak at 4.32 eV, where its cross-section for each volume is 140 μm² per μm³ and ε is −3.0 + 2.7i for the polarisation that absorbs most. The sphere's plasmon needs ε₁ near −3.5 and a small ε₂.", "From 5.79 eV to 6.26 eV, ε₁ is negative for one polarisation and positive for another, and that is the widest of several such stretches. But to count as hyperbolic it has to be larger in size than ε₂ in both, and no such range is 0.05 eV wide. Within that stretch it comes nearest at 6.00 eV, where ε is 0.18 + 3.2i across c and −0.68 + 3.2i along c."]}, "run_times": {"this_property": ["r²SCAN single point with independent-particle optics (6 atoms, 588 k-points, 147-point k-mesh for the optics, 81 bands, k·p interpolation between the k-points): 35 s on 4 vCPUs (AMD EPYC)."]}}